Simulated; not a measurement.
{"material": "amorphous Ge₃₁As₂₈Se₄₁", "family": "infrared chalcogenide glasses", "design": {"base": "Se", "second": "As", "second_percent": 28, "third": "Ge", "third_percent": 31, "fourth": null, "fourth_percent": 0}, "nominal_atomic_percent": {"As": 28.0, "Ge": 31.0, "Se": 41.0}, "method": "One cell of this glass, which learned potentials quenched from the melt and DFT then relaxed. One cell's values scatter about the glass's. The melts were cooled under a load, which was chosen to bring six trial glasses near their measured densities. So fast a quench leaves more disorder than a real glass has, and the composition may really crystallise or unmix. VASP then calculated the cells in r²SCAN+rVV10 at one k-point, without spin. A cell counts as relaxed if no force is over 0.15 eV/Å. A learned potential proposes how the ions follow a strain or a field, and directions in which it slides are pinned. That can leave one cell's modulus a fifth too high. The moduli are Voigt's averages, an upper bound. Neighbours are counted within 0.4 Å of the sum of their covalent radii but not across four-membered rings, and their means are over the atoms. The mean bond length averages each kind of bond's median. The formation energy is from the elements' crystals and molecules, whose runs had their own cutoff and k-meshes, with no correction. The electrons' responses are plain r²SCAN's. The spectrum is of independent electrons on a finer mesh, with the empty bands raised by HSE06's shift. Tauc's line is fitted where α is 100,000 to 400,000 per cm. The index is at 1550 nm, from that spectrum alone. The index leaves out the defects' absorption, below the Tauc gap or under 0.25 eV in r²SCAN. A nearly gapless cell's index can be a fifth from the others'.", "check_against_measurements": {"summary": "Against measurements on chalcogenide films and glasses, this method's mean error, and its root-mean-square error in a change, were: density 3% low and 4% (32 cases, and 1 with no value); Young's modulus 14% low and 20% (32 cases); index 7% high and 11% (18 cases); dielectric constant κ 4% high and 24% (8 cases, and 2 with no value); Tauc gap 22% low and 29% (27 cases). Over amorphous materials of all sorts, they were 1% high and 2% for 50 bond lengths, and 1% high and 13% for 53 coordination numbers. Between like materials the Tauc gap did no better than predicting no change. There were too few cases to judge dielectric constant κ. No formation energy or thermal conductivity was compared.", "properties": {"density": {"bar": "met", "least_change_taken_as_resolved": "10%"}, "Young's modulus": {"bar": "missed, with an error in a change of 20%, against a bar of 13% and 44% for predicting no change", "least_change_taken_as_resolved": "22%"}, "refractive index": {"bar": "missed, with an error in a change of 11%, against a bar of 3.5% and 22% for predicting no change", "least_change_taken_as_resolved": "13%"}, "mean bond length": {"bar": "missed, with an error in a change of 2.7% among films, against a bar of 2% and 22% for predicting no change", "least_change_taken_as_resolved": "4%"}, "mean coordination number": {"bar": "missed, with an error in a change of 13% (15% among films), against a bar of 10% and 69% for predicting no change", "least_change_taken_as_resolved": "17%"}}, "failed": {"Tauc gap, between like materials": "an error in a change of 29%, against a bar of 9% and 24% for predicting no change"}}, "atoms_in_the_cell": {"As": 28, "Ge": 31, "Se": 41}, "density_g_per_cm3": 4.457, "youngs_modulus_gpa": 21.357, "mean_coordination": 2.9, "mean_bond_length_angstrom": 2.442, "formation_energy_ev_per_atom": -0.075, "static_dielectric_constant": 12.558, "refractive_index": 3.025, "tauc_gap_ev": 1.261, "bulk_modulus_gpa": 15.599, "shear_modulus_gpa": 8.396, "electronic_dielectric_constant": 8.37, "hse06_gap_between_levels_at_gamma_ev": 1.45, "failures": [], "structure_from_the_learned_potential": {"cubic_cell_side_angstrom": 14.041, "positions_angstrom": {"As": [[4.231, 9.867, 11.348], [7.108, 7.373, 6.452], [13.564, 13.063, 2.452], [10.571, 3.587, 9.696], [6.114, 0.654, 7.58], [11.753, 13.942, 12.229], [1.196, 11.7, 3.663], [1.871, 8.907, 11.403], [12.126, 10.25, 0.242], [6.734, 3.22, 0.519], [9.024, 0.735, 10.785], [6.148, 12.594, 9.034], [0.154, 13.319, 12.384], [6.943, 5.47, 1.692], [10.714, 6.066, 5.727], [9.32, 7.146, 4.025], [4.473, 9.296, 13.752], [4.45, 5.778, 1.46], [8.82, 10.929, 12.294], [5.115, 1.005, 12.129], [2.095, 8.551, 13.875], [11.802, 10.506, 4.277], [9.121, 6.626, 7.699], [4.276, 3.674, 0.172], [0.334, 12.22, 5.97], [11.429, 1.872, 8.092], [13.059, 8.57, 3.423], [9.623, 13.365, 1.514]], "Ge": [[3.731, 2.48, 2.235], [4.69, 10.057, 5.532], [12.172, 13.02, 9.989], [0.201, 1.123, 1.417], [13.926, 11.881, 0.348], [13.041, 7.23, 5.54], [12.759, 2.306, 5.866], [9.54, 0.319, 8.384], [7.347, 11.005, 3.216], [10.698, 11.15, 2.094], [7.695, 12.759, 11.021], [1.185, 9.961, 6.581], [4.323, 13.471, 10.368], [7.037, 2.161, 11.096], [11.233, 11.51, 12.373], [2.735, 6.769, 10.525], [10.753, 1.04, 2.9], [2.21, 5.157, 7.408], [12.977, 6.119, 13.845], [11.278, 3.939, 4.522], [9.827, 9.315, 5.144], [1.27, 1.419, 4.825], [2.729, 13.574, 3.933], [8.033, 9.881, 8.873], [6.785, 2.741, 8.767], [13.263, 5.432, 10.826], [5.854, 5.266, 6.378], [5.147, 7.01, 13.498], [11.281, 7.078, 2.557], [2.428, 12.71, 7.279], [4.292, 3.438, 4.489]], "Se": [[13.394, 0.695, 8.82], [3.193, 11.977, 11.82], [8.807, 8.945, 11.023], [11.645, 0.297, 4.969], [12.001, 5.283, 8.789], [2.556, 10.64, 8.411], [10.505, 12.239, 8.491], [0.426, 5.392, 5.619], [2.513, 9.013, 4.877], [1.967, 10.791, 0.697], [6.613, 3.451, 5.019], [5.175, 10.168, 3.086], [7.51, 13.308, 2.602], [8.174, 0.275, 6.468], [1.222, 1.211, 13.343], [8.852, 3.619, 7.851], [1.374, 2.875, 2.7], [8.753, 9.744, 1.799], [12.29, 4.068, 12.437], [7.656, 3.97, 12.483], [6.481, 13.332, 13.035], [2.701, 0.422, 8.907], [3.048, 7.344, 8.243], [5.151, 4.411, 8.489], [4.838, 5.968, 11.392], [10.118, 8.863, 7.568], [6.662, 7.806, 8.748], [12.102, 2.045, 1.167], [9.39, 2.956, 3.374], [4.141, 0.15, 2.094], [4.247, 12.69, 5.642], [12.546, 5.077, 2.829], [12.84, 10.827, 10.669], [13.433, 8.646, 7.417], [3.1, 2.282, 6.152], [13.134, 7.558, 11.74], [3.832, 5.741, 5.153], [7.479, 6.938, 13.909], [8.124, 10.904, 5.471], [1.47, 4.718, 10.465], [10.721, 7.084, 0.313]]}}, "structure_relaxed_by_dft": {"cubic_cell_side_angstrom": 14.139, "positions_angstrom": {"As": [[4.293, 9.884, 11.337], [7.138, 7.402, 6.509], [13.686, 13.153, 2.524], [10.633, 3.627, 9.763], [6.179, 0.703, 7.647], [11.82, 13.99, 12.387], [1.24, 11.75, 3.682], [1.908, 8.979, 11.448], [12.22, 10.337, 0.299], [6.784, 3.182, 0.526], [9.078, 0.76, 10.822], [6.256, 12.73, 9.066], [0.124, 13.368, 12.513], [7.043, 5.469, 1.671], [10.824, 6.126, 5.767], [9.41, 7.199, 4.09], [4.529, 9.376, 13.757], [4.54, 5.812, 1.449], [8.862, 11.021, 12.402], [5.123, 1.004, 12.143], [2.137, 8.666, 13.938], [11.908, 10.55, 4.339], [9.166, 6.694, 7.752], [4.338, 3.692, 0.162], [0.384, 12.28, 6.001], [11.512, 1.919, 8.152], [13.132, 8.624, 3.402], [9.713, 13.448, 1.626]], "Ge": [[3.724, 2.515, 2.229], [4.719, 10.107, 5.558], [12.219, 13.132, 10.104], [0.185, 1.116, 1.455], [14.042, 11.961, 0.41], [13.157, 7.267, 5.516], [12.881, 2.378, 5.905], [9.598, 0.353, 8.424], [7.424, 11.06, 3.255], [10.793, 11.216, 2.156], [7.766, 12.862, 11.096], [1.224, 10.01, 6.611], [4.366, 13.551, 10.356], [7.086, 2.154, 11.174], [11.3, 11.556, 12.498], [2.729, 6.815, 10.596], [10.821, 1.039, 3.019], [2.25, 5.179, 7.395], [12.96, 6.201, 13.94], [11.374, 3.984, 4.53], [9.928, 9.357, 5.198], [1.252, 1.423, 4.822], [2.739, 13.676, 3.956], [8.088, 9.958, 8.918], [6.878, 2.785, 8.856], [13.336, 5.518, 10.927], [5.884, 5.279, 6.463], [5.186, 7.063, 13.553], [11.324, 7.163, 2.569], [2.473, 12.749, 7.319], [4.29, 3.481, 4.496]], "Se": [[13.442, 0.745, 8.968], [3.24, 12.02, 11.761], [8.827, 9.054, 11.091], [11.761, 0.322, 5.059], [12.108, 5.319, 8.854], [2.565, 10.677, 8.474], [10.566, 12.349, 8.592], [0.413, 5.396, 5.636], [2.529, 9.061, 4.898], [2.033, 10.935, 0.656], [6.626, 3.507, 5.045], [5.238, 10.232, 3.115], [7.558, 13.371, 2.656], [8.225, 0.301, 6.5], [1.196, 1.158, 13.477], [8.918, 3.694, 7.901], [1.362, 2.891, 2.735], [8.844, 9.819, 1.819], [12.292, 4.153, 12.503], [7.71, 3.948, 12.592], [6.475, 13.427, 13.067], [2.716, 0.402, 8.904], [3.04, 7.373, 8.296], [5.194, 4.424, 8.569], [4.844, 6.016, 11.454], [10.208, 8.921, 7.607], [6.749, 7.822, 8.826], [12.158, 2.011, 1.244], [9.456, 2.947, 3.451], [4.142, 0.174, 2.102], [4.285, 12.759, 5.683], [12.542, 5.111, 2.743], [12.939, 10.932, 10.772], [13.556, 8.682, 7.411], [3.132, 2.263, 6.131], [13.209, 7.668, 11.851], [3.849, 5.802, 5.278], [7.523, 6.955, 13.983], [8.222, 10.968, 5.501], [1.452, 4.78, 10.699], [10.734, 7.235, 0.315]]}}, "run_times": ["melt and quench on a learned NEP in LAMMPS, and an anneal on PET-MAD-S 1.6, 6 runs (100 atoms): 969 to 1,004 s each on 4 vCPUs (AMD EPYC).", "r²SCAN+rVV10 relaxation in VASP, 6 runs (100 atoms): 350 to 1,222 s each on 16 vCPUs (AMD EPYC, Intel Xeon).", "r²SCAN response to a field in VASP, 4 runs (100 atoms): 1,641 to 2,523 s each on 16 vCPUs (AMD EPYC, Intel Xeon).", "r²SCAN+rVV10 force constants in VASP, 4 runs (100 atoms): 424 to 540 s each on 16 vCPUs (AMD EPYC, Intel Xeon).", "r²SCAN+rVV10 elastic constants in VASP, 6 runs (100 atoms): 616 to 1,105 s each on 16 vCPUs (AMD EPYC, Intel Xeon).", "HSE06 levels in VASP, 4 runs (100 atoms): 119 to 203 s each on 16 vCPUs (AMD EPYC, Intel Xeon).", "r²SCAN optical spectrum in VASP, 4 runs (100 atoms): 379 to 738 s each on 16 vCPUs (AMD EPYC)."]}